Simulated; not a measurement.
{"formula": "TaNi4Zn3", "space_group": "P4/mmm", "property": "orbital make-up of the electronic states", "method": {"name": "r²SCAN, with Löwdin's projections of the states", "program": "our DFT code", "known_error": "In our tests on 61 crystals, our DFT code and VASP agreed within 0.05 eV on a centre and 1 point on a share nine times in ten, but another choice of orbitals often changes a share by 10 to 60% of itself, and typically moves a centre by 0.1 eV, or by 0.3 for an early metal's d and 0.7 for a metal's p."}, "notes": ["Our DFT code projects the states on free atoms' orbitals, made orthogonal by Löwdin's method, and our own script averages over energy, so counts and shares are approximate.", "A shell's centre is the mean energy of the middle 80% of its filled states, over all its element's atoms, and its marks are the means around their 10% and 90% points. Its count includes its share of the bonds, so a formally empty shell has one too.", "In our tests against measurement (in arXiv:1505.05245 and arXiv:2007.11150), r²SCAN put the d states of Zn and Cd 1.6 to 3.2 eV too high.", "Energies are from the Fermi level, and states are counted down to −12 eV, or −17 for Ta 5d and Zn 3d. A shell may have gaps between its marks, so its centre is a mean and needn't be a level. Weight in a distant band can pull a mark far out, and the centre too.", "Densities of states are of both spins, and are converged to about 5%, except beside narrow peaks and in dips. Those at the Fermi level are averaged over about 0.1 eV, so beside a steep edge they take in its tail.", "The rest of the states lies in shells that aren't named, such as most elements' outer s, or in no orbital, as between the atoms. Most metals' empty p shells aren't projected on, so their neighbours' counts and shares take in part of that weight.", "These states are calculated without spin–orbit coupling, which would split Ta 5d."], "values": {"filled_shells": {"Ta 5d": {"electrons_per_atom": 4.2, "centre_eV": -2.74, "lower_mark_eV": -4.9, "upper_mark_eV": -0.5}, "Ni 3d": {"electrons_per_atom": 9.0, "centre_eV": -2.02, "lower_mark_eV": -3.6, "upper_mark_eV": -1.0}, "Zn 3d": {"electrons_per_atom": 10.0, "centre_eV": -7.48, "lower_mark_eV": -7.9, "upper_mark_eV": -6.8}}, "states_at_the_fermi_level_per_eV_per_atom": 0.5, "mean_states_per_eV_per_atom_in_ranges_from_the_fermi_level": {"−1.5 to 0 eV": 1.08, "−0.3 to 0 eV": 0.45, "0 to 0.3 eV": 0.59, "0 to 1.5 eV": 0.46}, "shares_at_the_fermi_level_percent": {"Ni 3d": 52, "Ta 5d": 22, "Zn 3d": 1, "the rest": 25}, "states_at_the_fermi_level_per_eV_per_atom_of_its_element": {"Ta 5d": 0.9, "Ni 3d": 0.52, "Zn 3d": 0.009}}, "structure": {"cell": {"a": 2.75, "c": 12.889}, "sites": [["Ta", "1a", 0, 0, 0], ["Ni", "2h", 0.5, 0.5, 0.142], ["Ni", "2h", 0.5, 0.5, 0.3813], ["Zn", "1b", 0, 0, 0.5], ["Zn", "2g", 0, 0, 0.2621]], "relaxed_in": "r²SCAN", "starting_structure": "a calculated one from the Alexandria database"}, "ground_state": {"method": "r²SCAN", "program": "our DFT code", "energy_above_hull_meV_per_atom": 38, "magnetic_order": "none"}, "notes_on_the_results": {"notes": ["Within 1.5 eV of the Fermi level the density of states, per eV and atom and averaged over about 0.1 eV, is highest (2.72) at −1.30 eV. It stays above half of that from −2.58 to −1.07 eV, which reaches beyond those 1.5 eV. Within 1.5 eV of the Fermi level it is lowest (0.27) at the upper end of that range."]}, "run_times": {"this_property": ["Our DFT code, r²SCAN single point with density of states (8 atoms, 507 k-points, 2,880-point k-mesh for the density of states): 41 s on 4 vCPUs (AMD EPYC)."]}}